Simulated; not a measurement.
{"formula": "BaLa2WO7", "space_group": "P2_1/c", "property": "effective masses", "method": {"name": "r²SCAN without spin–orbit coupling or phonons, as the bare bands' conductivity masses, averaged over each edge's carriers at 300 K", "program": "The DFT code and BoltzTraP2 26.3.1"}, "notes": ["A carrier's mass is the harmonic mean over directions.", "The distance to the next band is the least at one k-point, among the states within 0.1 eV of the edge.", "Spin–orbit coupling on its heavy atoms can change the masses markedly.", "Coordinates of k are in the reciprocal axes of the conventional cell.", "The remaining notes are on the crystal's structure and ground state.", "In a wide-gap oxide of Ti, V, Nb, Ta, Mo or W, the gap in r²SCAN is typically 0 to 15% below the measured edge of absorption, by our tests."], "caution": "Some of these results are doubtful; see the notes after them.", "values": {"electron_mass_mₑ": 3.2, "electron_masses_by_direction_mₑ": {"along b": 1.4, "at 6° from c": 5.7, "at 6° from the normal to the bc plane": 15}, "electron_density_of_states_mass_mₑ": 4.0, "effective_density_of_conduction_states_at_300_K_per_cm3": 2e+20, "conduction_bottom_at": "zone-boundary point k = (0.5, 0, 0)", "distance_to_the_next_conduction_band_eV": 0.0, "hole_mass_mₑ": 6.7, "hole_masses_by_direction_mₑ": {"at 11° from c": 5.2, "along b": 5.8, "at 11° from the normal to the bc plane": 12}, "hole_density_of_states_mass_mₑ": 8.1, "effective_density_of_valence_states_at_300_K_per_cm3": 5.8e+20, "valence_top_at": "near k = (0.25, 0, 0.25)", "distance_to_the_next_valence_band_eV": 0.0}, "structure": {"cell": {"a": 8.906, "b": 5.84, "c": 12.882, "beta": 105.07}, "sites": [["Ba", "4e", 0.0177, 0.0173, 0.3654], ["La", "4e", 0.3042, 0.5127, 0.4162], ["La", "4e", 0.4332, 0.0176, 0.6319], ["W", "4e", 0.2182, 0.0264, 0.1616], ["O", "4e", 0.0045, 0.0262, 0.1572], ["O", "4e", 0.1932, 0.2383, 0.0418], ["O", "4e", 0.2051, 0.7306, 0.5692], ["O", "4e", 0.2423, 0.1891, 0.7479], ["O", "4e", 0.2649, 0.6458, 0.7927], ["O", "4e", 0.4425, 0.047, 0.1784], ["O", "4e", 0.4948, 0.2381, 0.4901]], "relaxed_in": "r²SCAN", "starting_structure": "a calculated one from the Materials Project"}, "ground_state": {"method": "r²SCAN", "program": "dft", "energy_above_hull_meV_per_atom": 0, "magnetic_order": "none"}, "notes_on_the_results": {"on_the_method": {"known_error": "We have no test on bands as narrow as its electrons' and holes', whose masses depend strongly on the functional, and whose real carriers often hop as small polarons."}}, "run_times": {"this_property": ["r²SCAN single point with band energies, 7 runs (44 atoms, 18 k-points): from 15 s (bands at 1 k-point) to 4.1 min (bands at 320 k-points) on 16 vCPUs (AMD EPYC), summing to 15 min.", "BoltzTraP2, band interpolation and Boltzmann transport (44 atoms, 21 bands, 551 irreducible k-points): 30 s on 4 vCPUs (AMD EPYC).", "Together these used 4.0 vCPU-hours."]}}